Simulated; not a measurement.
{"formula": "Nb2FeNi9", "space_group": "P4/mmm", "property": "magnetocrystalline anisotropy and orbital moments", "method": {"name": "r²SCAN with spin–orbit coupling, in the projected form, by second variation, summed by tetrahedra", "program": "dft", "known_error": "On 20 ferromagnetic metals in our tests, given their measured structures and orders, it had the measured easy direction for 16 and the anisotropy constant within a factor of two for 10, but another order can reverse its sign. r²SCAN has no unique form for spins that can tilt. On 60 random magnets with small cells, in the DFT code but with smearing, older PAW data and coarser k-meshes, the spin–orbit part in its multicollinear form, which we trust less, differed from the projected form's by a median of 21%, and had the other sign for 6. In the projected form, second variation came within 10% of self-consistent runs for 56 of the 58 of those that had both."}, "notes": ["These values belong to the calculated collinear order, which may well not be the real one, and another order would have others.", "The anisotropy field is 2K/M, the magnetic hardness is √(K/μ₀M²), and the bound on the energy product is for a coercivity as large as that field.", "The anisotropy is for 0 K, and includes the dipolar energy. We haven't tested the orbital moments against measurements.", "An element's sites are numbered as they come in the structure.", "The remaining notes are on the crystal's structure and ground state.", "r²SCAN puts the magnetic metals Cr, Fe and Co too low in energy beside many of their compounds, so one that has been made can seem unstable, most of all where that element is among its competing phases.", "r²SCAN can give a metal moments that are too large, or that the real one lacks, and can choose the wrong order."], "caution": "The crystal's structure or ground state is in some doubt; see the notes after the results.", "structure": {"cell": {"a": 3.61, "c": 10.761}, "sites": [["Nb", "2g", 0, 0, 0.3255], ["Fe", "1a", 0, 0, 0], ["Ni", "1c", 0.5, 0.5, 0], ["Ni", "2e", 0, 0.5, 0.5], ["Ni", "2h", 0.5, 0.5, 0.3326], ["Ni", "4i", 0, 0.5, 0.1607]], "relaxed_in": "r²SCAN", "starting_structure": "a calculated one from the Alexandria database"}, "values": {"anisotropy_constant_MJ_per_m3": 0.52, "anisotropy_energy_meV_per_magnetic_atom": 0.23, "easy_axis": "c", "direction_is_clear_of_the_k_point_error": true, "anisotropy_field_T": 3.3, "magnetic_hardness_parameter": 2.03, "bound_on_the_energy_product_kJ_per_m3": 32, "spin_magnetisation_T": 0.4, "orbital_moments_μB": {"spins along c": {"Fe": 0.072, "Ni1": 0.039, "Ni2": 0.005, "Ni3": 0.003, "Ni4": 0.017}, "spins along a": {"Fe": 0.068, "Ni1": 0.037, "Ni2": 0.005, "Ni3": 0.0, "Ni4": 0.019}}}, "ground_state": {"method": "r²SCAN", "program": "dft", "energy_above_hull_meV_per_atom": 78, "magnetic_order": "ferromagnetic", "kind_of_order_is_decided_in_this_method": false}, "notes_on_the_results": {"notes": ["Spin–orbit coupling is added to the collinear state by second variation. In r²SCAN the spin moments within atomic spheres are Fe 3.28, Ni1 0.59, Ni2 −0.06, Ni4 0.32 μB. The magnetic atoms are taken to be those of Fe and Ni1.", "The easy axis is c. Spins at right angles to it, along a, cost 0.229 meV per magnetic atom more, so K = 0.52 MJ/m³, to within about 0.06 from the k-points and how they are summed.", "In meV per magnetic atom, the energy along a less that along c is made of +0.227 from spin–orbit coupling in second variation with smearing, +0.052 from removing the smearing and −0.050 from the dipolar fields between the atoms (without a sample's shape). Half the change in each element's spin–orbit energy is Nb +0.102, Fe +0.027, Ni +0.079. That splits what two elements cause together equally between them, and would add up to the first part if second order were exact.", "Orbital moments are means over a site's atoms, projected on orthogonalised (Löwdin) atomic orbitals, in second variation, and positive where parallel to the atom's spin.", "The dipolar part is summed over the spin density of the run without spin–orbit coupling. It leaves out each atom's field on itself, taking an atom to be all the points that lie nearest to it.", "In its projected form, r²SCAN sees the spin density only along the direction that is being tested, so a tilt of the spins away from that direction has no exchange field.", "The finest k-mesh has 2,304 points. The directions' energies are summed on it by tetrahedra, which have no smearing but converge more slowly with the k-mesh. The density, the spin and orbital moments and the elements' shares have a Gaussian smearing of 0.1 eV. The PAW data and the cutoff, of 561 eV, are the defaults of the DFT code.", "The remaining notes are on the crystal's structure and ground state.", "The magnetic order is undecided, since the lowest states are too close to rank with confidence."]}, "run_times": {"this_property": ["r²SCAN single point (12 atoms, 288 k-points, spin-polarised): 19 s on 4 vCPUs (AMD EPYC).", "NumPy and SciPy, dipolar sum over the spin density: 4 s on 4 vCPUs (AMD EPYC).", "r²SCAN single point with force-theorem magnetic anisotropy, continued from the converged state (12 atoms, 288 k-points, 2,304-point k-mesh for the non-self-consistent bands, spin-polarised): 3.4 min on 4 vCPUs (AMD EPYC).", "Together these used 15 vCPU-minutes."]}}